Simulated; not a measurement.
{"formula": "BaY3F11", "space_group": "P-1", "property": "relaxed structure and formation energy", "method": {"name": "r²SCAN", "program": "dft", "known_error": "On oxides and halides in our tests, it missed measured formation enthalpies by 0.07 eV per atom and volumes by 1% on average. Its competing phases and elements may have used any of our builds. Put on one zero, their energies agreed within 0.13 meV per atom in nine of ten, but about one magnetic run in fifty ended in another state."}, "notes": ["The hull is built from a list of measured and predicted phases of these elements, in the same method. Most of those were relaxed by a learned potential and then loosely by DFT, which in a few left the potential's cell as it was.", "In our tests the cohesive energies of 22 transition metals missed by 0.4 eV per atom on average, and a compound carries its elements' errors in proportion.", "A label such as Y1 counts that element's sites, in the structure's order.", "The formation energy is relative to bcc Ba, hcp Y (ferromagnetic in r²SCAN, unlike the real metal; the moments lower that metal by about 40 meV per Y atom) and F₂ molecules.", "The relaxed crystal is itself among the listed phases, one from the Materials Project.", "The gap of a halide in r²SCAN is typically 25 to 35% too narrow, by our tests."], "values": {"formation_energy_eV_per_atom": -4.399, "energy_above_hull_meV_per_atom": 48, "cohesive_energy_eV_per_atom": 6.0, "band_gap_eV": 7.99, "gap_is_direct": false, "least_direct_gap_eV": 8.01, "density_g_per_cm3": 5.02, "volume_Å3_per_atom": 13.53, "magnetic_order": "none", "dimensions_of_bonding": 3, "is_polar": false, "nearest_neighbours_Å": {"Y–F": 2.22, "Ba–F": 2.59}, "neighbours": {"Ba": "11 F at 2.59 to 3.15 Å", "Y1 and Y2": "8 F at 2.22 to 2.52 Å [more F from 3.31 Å]", "Y3": "9 F at 2.25 to 2.57 Å", "F1": "2 Y at 2.37 and 2.39 Å (112° apart) and 2 Ba at 2.70 and 2.73 Å", "F2, F4, F5, F6 and F9": "2 Y at 2.22 to 2.35 Å (122 to 147° apart) and 1 Ba at 2.68 to 2.81 Å", "F3": "3 Y (1 at 2.25, 1 at 2.31 and 1 at 2.38 Å)", "F7 and F10": "2 Y at 2.22 to 2.36 Å and 1 Ba at 2.59 to 2.63 Å", "F8": "3 Y (1 at 2.33, 1 at 2.46 and 1 at 2.52 Å) and 1 Ba at 2.94 Å", "F11": "3 Y (1 at 2.28, 1 at 2.30 and 1 at 2.57 Å) and 1 Ba at 3.15 Å"}, "shortest_distances_of_other_pairs_Å": {"Y–Y": 3.72, "Ba–Y": 3.79}, "lowest_mixture_of_other_formulas": [{"formula": "BaY2F8", "space_group": "C2/m", "share_of_atoms": 0.733, "formation_energy_eV_per_atom": -4.432, "structure_is_from": "the Materials Project"}, {"formula": "YF3", "space_group": "Pnma", "share_of_atoms": 0.267, "formation_energy_eV_per_atom": -4.486, "structure_is_from": "the Materials Project"}], "energy_above_that_mixture_meV_per_atom": 48}, "structure": {"cell": {"a": 7.677, "b": 8.075, "c": 8.125, "alpha": 80.97, "beta": 64.31, "gamma": 63.5}, "sites": [["Ba", "2i", 0.1884, 0.2525, 0.3407], ["Y", "2i", 0.2273, 0.2475, 0.7979], ["Y", "2i", 0.2702, 0.7682, 0.7079], ["Y", "2i", 0.3117, 0.7439, 0.1514], ["F", "2i", 0.0517, 0.6219, 0.3026], ["F", "2i", 0.0637, 0.0354, 0.2435], ["F", "2i", 0.0697, 0.7931, 0.0206], ["F", "2i", 0.1287, 0.5569, 0.792], ["F", "2i", 0.2267, 0.7151, 0.4657], ["F", "2i", 0.2696, 0.0414, 0.6142], ["F", "2i", 0.3236, 0.316, 0.9948], ["F", "2i", 0.3515, 0.916, 0.8903], ["F", "2i", 0.3972, 0.3121, 0.5042], ["F", "2i", 0.4264, 0.8957, 0.2651], ["F", "2i", 0.4878, 0.5654, 0.8441]], "relaxed_in": "r²SCAN", "before_relaxation": {"source": "a calculated one from the Materials Project", "space_group": "P-1", "cell": {"a": 7.738, "b": 8.254, "c": 8.287, "alpha": 80.49, "beta": 65.08, "gamma": 63.75}, "sites": [["Ba", "2i", 0.189, 0.2529, 0.3373], ["Y", "2i", 0.229, 0.2492, 0.7898], ["Y", "2i", 0.2707, 0.7661, 0.7126], ["Y", "2i", 0.3069, 0.7501, 0.16], ["F", "2i", 0.0489, 0.6229, 0.3118], ["F", "2i", 0.0658, 0.0403, 0.2328], ["F", "2i", 0.0725, 0.7767, 0.0224], ["F", "2i", 0.1435, 0.5498, 0.7731], ["F", "2i", 0.2179, 0.7342, 0.4681], ["F", "2i", 0.2629, 0.0409, 0.6206], ["F", "2i", 0.3164, 0.3092, 0.993], ["F", "2i", 0.3571, 0.8947, 0.8901], ["F", "2i", 0.4035, 0.3032, 0.4987], ["F", "2i", 0.4314, 0.9013, 0.2583], ["F", "2i", 0.4971, 0.5472, 0.8309]]}}, "notes_on_the_results": {"notes": ["DFT reaches this structure both by itself and after a learned potential has taken the relaxation's first steps. No distortion of lower symmetry was looked for, except any that an order of spins or orbitals brings, so the crystal may be unstable against one.", "Through its 11 F, Ba shares faces with 4 Y, edges with 1 Ba and 5 Y, and corners with 2 Y. Through its 8 F, Y1 shares a face with 1 Ba, edges with 2 Ba and 3 Y, and corners with 1 Ba and 4 Y. Through its 8 F, Y2 shares faces with 2 Ba and 1 Y, an edge with 1 Y, and corners with 1 Ba and 6 Y. Through its 9 F, Y3 shares faces with 1 Ba and 1 Y, edges with 3 Ba and 3 Y, and corners with 4 Y.", "Learned potentials relaxed some other structures of this formula and put them higher, and DFT didn't calculate them. The nearest are in space groups Pmma and P2_12_12_1, and are estimated to lie about 105 and 140 meV per atom higher.", "No moments survive from a start with parallel spins.", "The band gap is indirect, from the zone-boundary point k = (0, 0.5, 0) to Γ. The least direct gap lies at Γ. Here k is in the reciprocal axes of the conventional cell."]}, "run_times": {"relaxation_and_ground_state": ["The learned potential PET-MAD, first guess at the structure, which DFT may not use (30 atoms): 14 s on 4 vCPUs (AMD EPYC).", "r²SCAN single point, 3 runs (30 atoms): from 10 s (3×3×3 k-mesh, spin-polarised) to 26 s (120 k-points) on 16 vCPUs (AMD EPYC), summing to 48 s.", "r²SCAN relaxation, 2 runs (30 atoms, 3×3×3 k-mesh): 13 s (5 steps) and 17 s (6 steps) on 16 vCPUs (AMD EPYC).", "r²SCAN single point with band energies, 2 runs (30 atoms, 3×3×3 k-mesh): 17 s (bands at 37 k-points) and 34 s (bands at 125 k-points) on 16 vCPUs (AMD EPYC).", "Together these used 35 vCPU-minutes."]}}